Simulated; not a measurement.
{"material": "amorphous SiO₂/largely crystalline HfO₂ with an oxide layer of 75% Mg and 25% Sr", "family": "dipole layers between amorphous silica and largely crystalline hafnia", "design": {"dopant": "Sr", "codopant": "Mg", "share": 75}, "added_cations_1e14_per_cm2": {"Mg": 5.44, "Sr": 1.81}, "method": "Learned potentials made this structure. NEP89 quenched the two films, and PET-MAD relaxed them, and then, with every mass set to 25 u, melted the middle of the stack at 5000 K, held it at 3200 K for 4.5 ps, cooled it to 1400 K in 9 ps and then to 100 K, and relaxed it. r²SCAN at 500 eV (PAW, Γ point, dipole correction) then relaxed it for up to 12 steps, towards 0.12 eV/Å. Atoms tagged 0 stayed where the potentials put them, and those tagged 2 moved as one body. The undoped stacks' and crystalline oxides' values were calculated beforehand in the DFT code, with the same PAW files. A threshold shift is the vacuum step of a blank, which is the same stack with a layer of HfO₂, less this stack's.", "check_against_measurements": "This method missed its check: for six elements, differences between mean shifts were 0.32 V off, where 0.25 was allowed and predicting no change gives 0.44. That supports a large change's direction, and not its size. The other quantities are unchecked. Measured with Sr alone, in other stacks: the most negative of five caps of unknown dose (Kirsch et al., Applied Physics Letters, 2008), whose shifts were 0.25 to 0.6 V in size (Sivasubramani et al., VLSI Symposium 2007).", "limits": "There is no silicon channel, gate metal or fixed charge, and the layer was put at the interface by hand. The potentials have no explicit long-range electrostatics. PET-MAD's energies favour large dipoles more than r²SCAN's do, so it probably exaggerates differences between layers. The slab's free faces can set its gap. The melt's height is fixed by an assumed volume for each oxide, which the added thickness mostly repeats.", "note": "This is one small glass. Its step scatters from glass to glass by 0.6 to 1.2 V, depending on the layer, so only the mean of many is a prediction. A state's shares are as the DFT code divides it among the atoms, and another division would give other shares.", "zero_of_the_shifts": "The blank only adds HfO₂ to HfO₂, which should shift nothing, yet its vacuum step lies 0.26 ± 0.05 V from that of the stack with no layer, for an unknown cause. So the zero of these shifts is unsure by about that much, and those from the blank were mostly more negative than the measured ones.", "threshold_shift_of_all_cells_V": {"mean": -0.595, "standard_error": 0.08, "cells": 128, "mean_from_the_stack_with_no_layer": -0.33}, "r2SCAN": {"vacuum_step_hafnia_less_silica_eV": 0.082, "slab_gap_eV": 4.038, "highest_filled_state_shares": {"Si": 0.0, "O": 0.95, "Hf": 0.04, "Mg": 0.01, "Sr": 0.0}, "lowest_empty_state_shares": {"Si": 0.26, "O": 0.68, "Hf": 0.01, "Mg": 0.03, "Sr": 0.01}, "threshold_shift_V": -2.174, "largest_force_left_eV_per_angstrom": 0.124, "dopants": {"Mg": {"effective_coordination_number": 4.37, "oxygen_bond_angstrom": 2.027, "share_of_its_oxygens_on_Si": 0.5, "share_of_its_oxygens_on_Hf": 0.59}, "Sr": {"effective_coordination_number": 4.31, "oxygen_bond_angstrom": 2.536, "share_of_its_oxygens_on_Si": 0.5, "share_of_its_oxygens_on_Hf": 0.6}}, "Si_O_Si_bridges": 42, "oxygens_on_one_Si": 12, "O_O_bonds": 0}, "structure_from_the_learned_potentials": {"cell_angstrom": [10.5, 10.5, 28.0], "elements": "Si O Si Si Si O O O O Si O O Si O O O O O Si O O Si O O Si Si O Si O Si O O O O Si O O Si O Si O O O Si Si O Si Si Si O Si O O O Si O O O O O O O O Si O O O O O Si O O O Hf Hf Hf Hf Hf Hf O Hf O Hf O O O O O Hf Hf O O O O Hf O O O Hf O O O O O Hf O O O O Hf Hf Hf Hf O O O O O O O O Hf O Hf O O O Hf O O O O Hf O O O O Hf O Hf O O Hf O O O O O Mg Mg Mg Mg O Sr Mg O O O Mg Sr", "tags": "1111011000111011111000110010011000100100011110010011110001100100001101111212212111112121222112222111121212112122121122111121122111221122222212221111111111111111", "positions_angstrom": [[1.5, 8.749, 11.766], [0.115, 9.685, 11.466], [6.792, 7.257, 15.746], [2.313, 7.321, 9.278], [8.864, 7.868, 6.182], [10.004, 2.236, 11.926], [1.531, 6.077, 9.95], [5.533, 2.681, 6.52], [7.373, 4.471, 5.88], [2.384, 2.802, 8.735], [1.12, 7.2, 12.297], [9.078, 3.664, 10.062], [6.83, 4.793, 13.753], [10.433, 10.126, 8.411], [5.685, 8.895, 12.498], [8.894, 0.742, 9.796], [9.135, 8.34, 9.927], [3.353, 1.72, 9.54], [7.919, 7.524, 9.231], [9.747, 3.645, 5.231], [7.304, 3.575, 8.324], [9.928, 2.061, 5.611], [5.258, 7.845, 15.73], [3.134, 5.411, 11.952], [4.35, 5.27, 8.64], [6.373, 3.944, 7.03], [2.352, 8.502, 10.382], [0.784, 9.171, 7.398], [3.167, 4.187, 8.52], [1.625, 5.813, 11.547], [0.544, 4.628, 11.759], [6.188, 0.344, 5.501], [8.029, 0.079, 7.346], [1.421, 7.861, 8.084], [10.458, 3.372, 10.903], [2.064, 2.247, 7.272], [4.922, 0.519, 7.854], [4.553, 4.581, 11.689], [10.311, 8.581, 6.262], [8.949, 4.845, 6.012], [3.718, 6.763, 8.719], [7.106, 6.214, 14.542], [7.162, 6.525, 17.105], [8.485, 4.555, 8.846], [4.878, 1.043, 9.411], [1.906, 10.106, 6.715], [2.13, 1.106, 6.139], [9.198, 9.773, 10.673], [5.07, 1.144, 6.354], [5.334, 5.141, 7.371], [6.148, 9.203, 11.005], [7.646, 0.403, 17.006], [6.034, 1.996, 9.858], [7.998, 5.938, 9.497], [7.746, 10.481, 5.741], [3.649, 1.097, 5.555], [9.071, 6.394, 5.507], [4.966, 4.886, 10.115], [5.802, 5.188, 12.524], [9.815, 1.931, 7.24], [0.899, 1.515, 5.14], [5.055, 10.175, 10.321], [9.45, 4.824, 7.57], [9.256, 0.728, 8.179], [8.181, 7.773, 7.667], [7.981, 8.925, 5.301], [8.279, 4.276, 13.33], [7.725, 9.832, 11.433], [8.751, 1.072, 5.024], [3.729, 7.68, 16.366], [6.542, 8.065, 9.897], [1.1, 2.937, 9.781], [5.928, 9.338, 18.467], [7.077, 9.193, 22.547], [9.171, 9.979, 15.827], [8.827, 6.609, 21.448], [5.324, 1.357, 21.446], [3.467, 2.516, 18.461], [5.325, 6.606, 21.45], [8.901, 0.218, 14.079], [5.362, 2.038, 13.75], [4.278, 3.061, 12.24], [0.547, 2.722, 15.949], [4.587, 4.099, 18.132], [1.824, 10.488, 22.917], [10.242, 3.21, 17.911], [0.08, 5.2, 20.969], [1.598, 6.587, 19.234], [0.076, 9.196, 22.548], [1.825, 6.607, 21.453], [0.072, 10.449, 20.964], [1.91, 1.313, 19.359], [0.049, 5.902, 17.169], [3.574, 10.444, 20.962], [0.076, 3.943, 22.55], [7.077, 2.47, 21.158], [1.823, 2.794, 22.974], [2.418, 2.177, 16.729], [0.27, 7.823, 17.866], [9.399, 9.07, 18.569], [8.918, 6.121, 19.327], [8.827, 8.044, 22.975], [7.347, 3.657, 18.192], [5.325, 10.486, 22.919], [8.45, 2.219, 17.531], [0.077, 7.726, 21.158], [10.262, 0.775, 17.027], [4.908, 1.31, 19.341], [8.824, 10.486, 22.923], [4.139, 9.832, 18.893], [8.827, 1.358, 21.448], [3.576, 9.193, 22.546], [0.253, 0.239, 18.875], [1.825, 8.047, 22.976], [3.233, 6.157, 16.496], [7.596, 8.637, 15.459], [7.078, 10.443, 20.962], [3.575, 7.719, 21.161], [10.414, 8.39, 15.978], [8.859, 1.162, 19.329], [4.065, 0.276, 17.139], [7.058, 5.471, 18.782], [0.075, 2.477, 21.155], [2.549, 0.354, 15.738], [2.424, 9.597, 12.722], [7.076, 7.72, 21.159], [8.822, 5.235, 22.92], [3.51, 5.741, 18.527], [0.856, 4.025, 14.634], [7.002, 1.706, 12.694], [5.326, 2.794, 22.972], [3.572, 5.192, 20.966], [0.256, 4.888, 18.857], [5.311, 6.355, 19.365], [7.073, 5.194, 20.964], [3.575, 2.47, 21.159], [5.324, 5.235, 22.922], [3.574, 3.942, 22.55], [8.827, 2.794, 22.976], [1.823, 1.359, 21.444], [2.149, 4.116, 18.823], [5.326, 8.045, 22.973], [7.076, 3.941, 22.548], [1.825, 5.236, 22.929], [3.544, 1.035, 14.192], [5.775, 0.194, 14.613], [3.722, 8.013, 17.956], [3.042, 8.829, 15.397], [5.955, 10.033, 16.486], [4.199, 9.454, 13.707], [7.2, 10.082, 13.442], [8.78, 2.301, 13.668], [1.555, 9.367, 18.207], [1.865, 1.568, 12.577], [7.624, 2.078, 10.87], [6.026, 3.657, 14.633], [8.987, 2.659, 15.633], [0.937, 1.075, 14.792], [7.637, 9.997, 19.018], [9.967, 5.869, 14.726]]}, "structure_after_r2SCAN": {"cell_angstrom": [10.5, 10.5, 28.0], "elements": "Si O Si Si Si O O O O Si O O Si O O O O O Si O O Si O O Si Si O Si O Si O O O O Si O O Si O Si O O O Si Si O Si Si Si O Si O O O Si O O O O O O O O Si O O O O O Si O O O Hf Hf Hf Hf Hf Hf O Hf O Hf O O O O O Hf Hf O O O O Hf O O O Hf O O O O O Hf O O O O Hf Hf Hf Hf O O O O O O O O Hf O Hf O O O Hf O O O O Hf O O O O Hf O Hf O O Hf O O O O O Mg Mg Mg Mg O Sr Mg O O O Mg Sr", "tags": "1111011000111011111000110010011000100100011110010011110001100100001101111212212111112121222112222111121212112122121122111121122111221122222212221111111111111111", "positions_angstrom": [[1.54, 8.828, 11.743], [0.142, 9.724, 11.43], [7.227, 7.638, 15.618], [2.332, 7.353, 9.278], [8.864, 7.868, 6.182], [10.135, 2.328, 11.912], [1.535, 6.137, 9.959], [5.533, 2.681, 6.52], [7.373, 4.471, 5.88], [2.384, 2.802, 8.735], [1.155, 7.288, 12.298], [9.098, 3.715, 10.058], [6.9, 5.04, 13.744], [10.433, 10.126, 8.411], [5.729, 8.988, 12.541], [8.897, 0.782, 9.785], [9.129, 8.382, 9.937], [3.317, 1.697, 9.541], [7.917, 7.562, 9.244], [9.747, 3.645, 5.231], [7.304, 3.575, 8.324], [9.928, 2.061, 5.611], [5.797, 8.379, 15.938], [3.199, 5.559, 11.926], [4.35, 5.27, 8.64], [6.373, 3.944, 7.03], [2.384, 8.555, 10.357], [0.784, 9.171, 7.398], [3.167, 4.187, 8.52], [1.67, 5.894, 11.557], [0.589, 4.71, 11.724], [6.188, 0.344, 5.501], [8.029, 0.079, 7.346], [1.421, 7.861, 8.084], [10.512, 3.455, 10.878], [2.064, 2.247, 7.272], [4.922, 0.519, 7.854], [4.606, 4.702, 11.688], [10.311, 8.581, 6.262], [8.949, 4.845, 6.012], [3.718, 6.763, 8.719], [7.045, 6.5, 14.481], [7.821, 6.914, 16.917], [8.477, 4.584, 8.846], [4.852, 1.052, 9.405], [1.906, 10.106, 6.715], [2.13, 1.106, 6.139], [9.21, 9.822, 10.683], [5.07, 1.144, 6.354], [5.334, 5.141, 7.371], [6.179, 9.268, 11.043], [8.112, 0.67, 16.878], [5.986, 2.05, 9.778], [7.979, 5.968, 9.486], [7.746, 10.481, 5.741], [3.649, 1.097, 5.555], [9.071, 6.394, 5.507], [5.002, 4.929, 10.096], [5.87, 5.333, 12.477], [9.815, 1.931, 7.24], [0.899, 1.515, 5.14], [5.069, 10.223, 10.351], [9.45, 4.824, 7.57], [9.256, 0.728, 8.179], [8.181, 7.773, 7.667], [7.981, 8.925, 5.301], [8.396, 4.606, 13.365], [7.746, 9.897, 11.445], [8.751, 1.072, 5.024], [4.244, 8.06, 16.411], [6.555, 8.132, 9.914], [1.097, 3.002, 9.723], [6.386, 9.754, 18.436], [7.571, 9.606, 22.437], [9.679, 10.564, 15.529], [9.321, 7.021, 21.338], [5.819, 1.77, 21.335], [3.888, 2.856, 18.26], [5.819, 7.019, 21.339], [9.07, 0.551, 13.784], [5.502, 2.232, 13.719], [4.303, 3.196, 12.227], [0.867, 3.041, 15.82], [5.012, 4.428, 18.003], [2.318, 10.9, 22.806], [10.569, 3.744, 17.66], [0.574, 5.613, 20.859], [2.062, 7.007, 19.093], [0.57, 9.608, 22.438], [2.319, 7.02, 21.342], [0.567, 10.862, 20.854], [2.402, 1.636, 19.246], [0.565, 6.373, 17.0], [4.068, 10.857, 20.851], [0.57, 4.356, 22.44], [7.571, 2.883, 21.048], [2.318, 3.206, 22.863], [2.732, 2.498, 16.561], [0.805, 8.276, 17.593], [10.008, 9.405, 18.577], [9.411, 6.484, 19.21], [9.321, 8.457, 22.865], [7.766, 4.062, 18.072], [5.819, 10.898, 22.808], [8.83, 2.571, 17.436], [0.571, 8.138, 21.048], [10.6, 1.273, 17.029], [5.37, 1.738, 19.218], [9.318, 10.899, 22.812], [4.621, 10.274, 18.853], [9.321, 1.77, 21.337], [4.07, 9.606, 22.436], [0.688, 0.635, 18.78], [2.32, 8.46, 22.866], [3.865, 6.509, 16.483], [8.114, 8.871, 15.04], [7.572, 10.856, 20.852], [4.069, 8.132, 21.05], [10.776, 8.885, 15.787], [9.314, 1.554, 19.225], [4.466, 0.721, 17.072], [7.567, 5.887, 18.643], [0.57, 2.89, 21.045], [2.771, 0.521, 15.881], [2.458, 9.697, 12.677], [7.571, 8.133, 21.048], [9.317, 5.648, 22.809], [3.995, 6.053, 18.501], [1.097, 4.333, 14.478], [7.074, 2.066, 12.563], [5.82, 3.206, 22.862], [4.066, 5.605, 20.856], [0.715, 5.345, 18.711], [5.817, 6.737, 19.223], [7.568, 5.607, 20.854], [4.069, 2.883, 21.048], [5.818, 5.647, 22.812], [4.069, 4.354, 22.439], [9.322, 3.207, 22.865], [2.317, 1.772, 21.334], [2.576, 4.462, 18.721], [5.82, 8.457, 22.862], [7.57, 4.354, 22.437], [2.32, 5.649, 22.818], [3.718, 1.116, 14.143], [6.092, 0.501, 14.584], [4.074, 8.468, 17.971], [3.457, 9.064, 15.383], [6.325, 10.452, 16.446], [4.244, 9.69, 13.628], [7.41, 10.084, 13.514], [8.848, 2.587, 13.526], [1.998, 9.981, 17.666], [1.987, 1.669, 12.593], [7.591, 2.18, 10.74], [6.144, 3.865, 14.618], [9.3, 2.804, 15.475], [1.092, 1.152, 14.837], [8.152, 10.32, 18.912], [10.135, 6.172, 14.67]]}, "run_times": ["melt and quench of 2 cells with the learned potential PET-MAD, 64 runs (160 atoms): 2,382 to 5,599 s each on 4 vCPUs (AMD EPYC, Intel Xeon).", "r²SCAN relaxation, 128 runs (160 atoms): 110 to 929 s each on 16 vCPUs (AMD EPYC, Intel Xeon).", "HSE06 single point, 4 runs (160 atoms): 426 to 671 s each on 16 vCPUs (AMD EPYC)."]}